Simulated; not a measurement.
{"formula": "Fe13Co3", "space_group": "Amm2", "property": "orbital make-up of the electronic states", "method": {"name": "r²SCAN, with Löwdin's projections of the states", "program": "our DFT code", "known_error": "In our tests on 61 crystals, our DFT code and VASP agreed within 0.05 eV on a centre and 1 point on a share nine times in ten, but another choice of orbitals often changes a share by 10 to 60% of itself, and typically moves a centre by 0.1 eV, or by 0.3 for an early metal's d and 0.7 for a metal's p."}, "notes": ["Our DFT code projects the states on free atoms' orbitals, made orthogonal by Löwdin's method, and our own script averages over energy, so counts and shares are approximate.", "A shell's centre is the mean energy of the middle 80% of its filled states, over all its element's atoms, and its marks are the means around their 10% and 90% points. Its count includes its share of the bonds, so a formally empty shell has one too.", "Energies are from the Fermi level, and states are counted down to −12 eV. A shell may have gaps between its marks, so its centre is a mean and needn't be a level. Weight in a distant band can pull a mark far out, and the centre too.", "Densities of states are of both spins, and are converged to about 5%, except beside narrow peaks and in dips. Those at the Fermi level are averaged over about 0.1 eV, so beside a steep edge they take in its tail.", "The rest of the states lies in shells that aren't named, such as most elements' outer s, or in no orbital, as between the atoms. Most metals' empty p shells aren't projected on, so their neighbours' counts and shares take in part of that weight.", "The remaining notes are on the crystal's structure and ground state.", "r²SCAN puts the magnetic metals Cr, Fe and Co too low in energy beside many of their compounds, so one that has been made can seem unstable, most of all where that element is among its competing phases.", "r²SCAN can give a metal moments that are too large, or that the real one lacks, and can choose the wrong order."], "caution": "The crystal's structure or ground state is in some doubt; see the notes after the results.", "structure": {"cell": {"a": 5.68, "b": 8.063, "c": 8.054}, "sites": [["Fe", "2a", 0, 0, 0], ["Fe", "2a", 0, 0, 0.4927], ["Fe", "2b", 0.5, 0, 0.4933], ["Fe", "4c", 0.2517, 0, 0.7469], ["Fe", "4d", 0, 0.2475, 0.2462], ["Fe", "4e", 0.5, 0.2458, 0.2454], ["Fe", "8f", 0.2518, 0.248, 0.9955], ["Co", "2b", 0.5, 0, 0.9959], ["Co", "4c", 0.2508, 0, 0.245]], "relaxed_in": "r²SCAN", "starting_structure": "a calculated one from the Alexandria database"}, "values": {"filled_shells": {"Fe 3d": {"electrons_per_atom": 6.8, "centre_eV": -2.43, "lower_mark_eV": -4.6, "upper_mark_eV": -0.8}, "Co 3d": {"electrons_per_atom": 7.8, "centre_eV": -2.64, "lower_mark_eV": -4.6, "upper_mark_eV": -1.1}}, "states_at_the_fermi_level_per_eV_per_atom": 0.45, "mean_states_per_eV_per_atom_in_ranges_from_the_fermi_level": {"−1.5 to 0 eV": 1.32, "−0.3 to 0 eV": 0.61, "0 to 0.3 eV": 0.33, "0 to 1.5 eV": 0.52}, "shares_at_the_fermi_level_percent": {"Fe 3d": 77, "Co 3d": 9, "the rest": 14}, "states_at_the_fermi_level_per_eV_per_atom_of_its_element": {"Fe 3d": 0.43, "Co 3d": 0.21}}, "ground_state": {"method": "r²SCAN", "program": "our DFT code", "energy_above_hull_meV_per_atom": 13, "magnetic_order": "ferromagnetic"}, "notes_on_the_results": {"notes": ["Within 1.5 eV of the Fermi level the density of states, per eV and atom and averaged over about 0.1 eV, is highest (2.03) at −1.45 eV. It stays above half of that from −2.83 to −0.53 eV, which reaches beyond those 1.5 eV. Within 1.5 eV of the Fermi level it is lowest (0.30) at +0.20 eV.", "The remaining notes are on the crystal's structure and ground state.", "Another structure of this formula, one from the Materials Project in space group P4/mmm, lies 6 meV per atom below the crystal."]}, "run_times": {"this_property": ["Our DFT code, r²SCAN single point with density of states (16 atoms, 6×6×6 k-mesh, 12×12×12 k-mesh for the density of states, spin-polarised): 4.7 min on 16 vCPUs (AMD EPYC)."]}}